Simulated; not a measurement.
{"formula": "Cu2ZnSiTe3S", "space_group": "Cm", "property": "dielectric response", "method": {"name": "r²SCAN perturbation theory, at 0 K", "program": "dft"}, "notes": ["In our tests on crystals that have gaps under 1.5 eV and no Pb or Bi, the electronic permittivity was up to 40% off.", "Our six compounds of Cu had electronic permittivities 15 to 38% too high.", "The indices and the reflectance, at normal incidence, hold well below the gap and above the vibrations, and the polarisability is by Clausius and Mossotti's relation. A single permittivity is a mean over directions, and the single index and the reflectance follow from the mean electronic permittivity. The principal indices are listed lowest first, and the birefringence is their spread.", "Tensors have x along a and y in the plane of a and b, and a Born tensor is that of the atom at its site's listed position, with a row for each direction of the field. An element's sites are numbered in the structure's order.", "The listed frequencies are harmonic, at Γ and transverse, with each degenerate set given once. Stability away from Γ wasn't calculated.", "The static permittivity is for a cell that keeps its shape, so it leaves out any part from a piezoelectric strain.", "The values leave out spin–orbit coupling.", "The remaining notes are on the crystal's structure and ground state.", "r²SCAN puts Cu's and Ag's filled d levels too high, so such a compound's gap is typically 0.6 to 1.1 eV too narrow, and can close."], "caution": "Some of these results are doubtful; see the notes after them.", "structure": {"cell": {"a": 8.15, "b": 8.236, "c": 7.008, "beta": 124.71}, "sites": [["Cu", "4b", 0, 0.2234, 0], ["Zn", "2a", 0.4683, 0, 0.4627], ["Si", "2a", 0.0046, 0, 0.4626], ["Te", "2a", 0.6222, 0, 0.2084], ["Te", "4b", 0.12, 0.2422, 0.7334], ["S", "2a", 0.1074, 0, 0.2331]], "relaxed_in": "r²SCAN", "starting_structure": "a calculated one from the Open Quantum Materials Database"}, "values": {"static_permittivity": 12.1, "electronic_permittivity": 9.95, "ionic_permittivity": 2.16, "refractive_index": 3.15, "principal_refractive_indices": [3.049, 3.176, 3.236], "birefringence": 0.187, "reflectance_below_the_gap": 0.269, "electronic_polarisability_Å3_per_formula_unit": 34.6, "static_permittivity_tensor": [[12.3, 0, -0.1], [0, 12.3, 0], [-0.1, 0, 11.8]], "electronic_permittivity_tensor": [[9.3, 0, 0.04], [0, 10.1, 0], [0.04, 0, 10.5]], "born_charges_e": [{"site": "Cu", "mean": 0.74, "tensor": [[0.8, -0.19, 0.02], [0.11, 0.75, 0.02], [0.1, 0.17, 0.68]]}, {"site": "Zn", "mean": 2.22, "tensor": [[2.54, 0, -0.01], [0, 2.42, 0], [-0.06, 0, 1.69]]}, {"site": "Si", "mean": 2.46, "tensor": [[2.58, 0, -0.13], [0, 2.36, 0], [0.02, 0, 2.45]]}, {"site": "Te1", "mean": -1.31, "tensor": [[-2.15, 0, 0.11], [0, -0.84, 0], [0, 0, -0.93]]}, {"site": "Te2", "mean": -1.31, "tensor": [[-0.69, -0.03, -0.14], [-0.12, -1.99, 0.12], [-0.21, -0.02, -1.26]]}, {"site": "S", "mean": -2.23, "tensor": [[-3.18, 0, 0.28], [0, -1.47, 0], [0.28, 0, -2.03]]}], "infrared_active_frequencies_cm-1": [61, 63, 76, 91, 92, 99, 137, 146, 151, 157, 159, 170, 170, 173, 176, 221, 265, 277, 339, 344, 420], "permittivity_that_each_adds": [0.03, 0.05, 0.04, 0.0, 0.01, 0.09, 0.14, 0.32, 0.09, 0.0, 0.02, 0.02, 0.07, 0.12, 0.3, 0.02, 0.13, 0.04, 0.19, 0.25, 0.24], "other_optical_frequencies_cm-1": [], "highest_polar_longitudinal_frequency_cm-1": 436}, "ground_state": {"method": "r²SCAN", "program": "dft", "energy_above_hull_meV_per_atom": 48, "magnetic_order": "none"}, "notes_on_the_results": {"notes": ["The k-mesh may be coarse for the vibrations. It wasn't refined further, since a small error in their forces would change the static permittivity by under 4%.", "The least direct gap is only 0.71 eV in r²SCAN, whose gaps are usually too narrow, so the electronic permittivity and the figures that follow from it may be too large. In our tests r²SCAN's ε∞ was 7% above measurement in GaAs, but 29% in Cu₂O, whose band edge has d states.", "Of the 2.16 that the ions add to the mean permittivity, 0.32 comes from the vibration at 146 cm⁻¹ (kinetic energy 51% Te, 36% Zn and 12% Cu), 0.30 from that at 176 cm⁻¹ (51% Zn and 41% Te) and 0.25 from that at 344 cm⁻¹ (83% Si). The lowest vibration that adds 0.1 or more is at 137 cm⁻¹ (67% Cu, 20% Te and 13% Zn), and adds 0.14. The polar vibrations' mean frequency, weighted by what each adds and taken over inverse squares, is 173 cm⁻¹. That leaves out those under 76 cm⁻¹, which together add only 0.09.", "The lowest optical vibration's kinetic energy is 44% Te, 30% Zn and 20% Cu, and the highest one's 61% Si and 37% S."], "on_the_method": {"known_error": "In our tests against measurements, in r²SCAN, electronic permittivities over 5, in transition metals' compounds, were typically 16% too high (12 crystals), and static ones under 20 in those compounds were 13% off (10, mostly measured at room temperature)."}}, "run_times": {"this_property": ["r²SCAN DFPT Γ-point phonons, permittivity and Born charges with their ground state (8 atoms, 200 k-points, further k-points of its own for the field's response): 2.2 min on 16 vCPUs (AMD EPYC)."]}}